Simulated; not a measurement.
{"formula": "TiRhCuZn", "space_group": "F-43m", "property": "Bader charges", "method": {"name": "r²SCAN, with Bader's analysis of the density", "program": "our DFT code", "known_error": "In our tests on over 100 crystals, our DFT code's and VASP's mean charges of an element differed by 0.01 e in the median, and by about 0.3 e at most, in perchlorates, where our DFT code's match a calculation with all the electrons."}, "notes": ["A Bader charge is not an oxidation state: in a salt it's usually smaller, and in an alloy it also counts how the atoms share the space.", "Our own script averages the atoms' charges, and gives any maximum of the density on a bond between two like atoms of a non-metal or metalloid to those atoms.", "Electrons between the atoms, as in an electride, count as an atom's unless the density has a maximum there."], "values": {"mean_charges_e": {"Ti": 1.47, "Rh": -1.21, "Cu": -0.4, "Zn": 0.14}, "mean_basin_volumes_Å3": {"Ti": 9.6, "Rh": 19.2, "Cu": 13.7, "Zn": 12.2}}, "structure": {"cell": {"a": 6.022}, "sites": [["Ti", "4a", 0, 0, 0], ["Rh", "4c", 0.25, 0.25, 0.25], ["Cu", "4d", 0.75, 0.75, 0.75], ["Zn", "4b", 0.5, 0.5, 0.5]], "relaxed_in": "r²SCAN", "starting_structure": "a calculated one from the Open Quantum Materials Database"}, "ground_state": {"method": "r²SCAN", "program": "our DFT code", "energy_above_hull_meV_per_atom": 93, "magnetic_order": "none"}, "run_times": {"this_property": ["Our DFT code, r²SCAN single point with Bader charges (4 atoms, 16×16×16 k-mesh): 8 s on 4 vCPUs (AMD EPYC)."]}}